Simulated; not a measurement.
{"formula": "Rb3NaCe2Te6", "space_group": "C2/m", "property": "band gap", "method": {"name": "HSE06, without phonons or spin–orbit coupling, but for the values that name the coupling", "program": "dft", "known_error": "In our three tests on gaps that end in an empty f level, HSE06 without spin–orbit coupling lay 0 to 1.1 eV above the measured optical gap."}, "notes": ["The change that spin–orbit coupling makes to the gap is from HSE06 made self-consistent with it.", "Coordinates of k are in the reciprocal axes of the conventional cell.", "The remaining notes are on the crystal's structure and ground state.", "r²SCAN leaves the 4f electron of trivalent Ce at the Fermi level, which can make an insulator a metal. A partly filled 4f shell has several states in r²SCAN, and a calculation can end in one that is up to 0.1 eV per atom above the lowest."], "caution": "The crystal's structure or ground state is in some doubt; see the notes after the results.", "structure": {"cell": {"a": 7.982, "b": 13.817, "c": 8.754, "beta": 107.56}, "sites": [["Rb", "2a", 0, 0, 0], ["Rb", "4g", 0, 0.3417, 0], ["Na", "2d", 0, 0.5, 0.5], ["Ce", "4h", 0, 0.1676, 0.5], ["Te", "4i", 0.216, 0, 0.6993], ["Te", "8j", 0.2443, 0.3239, 0.7043]], "relaxed_in": "r²SCAN+rVV10", "starting_structure": "a calculated one from the Alexandria database"}, "values": {"band_gap_eV": 1.45, "gap_type": "direct", "valence_top_at": "Γ", "conduction_bottom_at": "Γ", "least_direct_gap_eV": 1.45, "band_gap_with_spin_orbit_eV": 1.14, "least_direct_gap_with_spin_orbit_eV": 1.14}, "ground_state": {"method": "r²SCAN+rVV10", "program": "dft", "energy_above_hull_meV_per_atom": 50, "band_gap_eV": 0.88, "band_gap_with_spin_orbit_eV": 0.7, "magnetic_order": "none"}, "notes_on_the_results": {"notes": ["The conduction bands are as low at the zone-boundary point k = (0, 0, 0.5), to within 0.01 eV.", "The remaining notes are on the crystal's structure and ground state.", "Its Ce comes out tetravalent, with no moment, which is doubtful in a compound without N, O, F or Cl: in our tests Ce was trivalent in all 30 such compounds that had a gap and a measured structure, though most of their formulas ask for that. So the real crystal, if it exists, may have moments on Ce, and then a narrower gap or none, whatever the method's usual error."]}, "run_times": {"this_property": ["HSE06 single point with band energies (12 atoms, 36 k-points, bands at 4 k-points): 1.8 min on 32 vCPUs (Intel Xeon).", "HSE06 single point with band energies (12 atoms, 12 k-points, bands at 2 k-points): 62 s on 16 vCPUs (AMD EPYC).", "HSE06+SOC single point with band energies (12 atoms, 12 k-points, bands at 2 k-points): 5.1 min on 32 vCPUs (Intel Xeon).", "Together these used 3.9 vCPU-hours."]}}